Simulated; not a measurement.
{"formula": "SrGeOS", "space_group": "Pbcm", "property": "band gap", "method": {"name": "HSE06, without phonons or spin–orbit coupling, but for the values that name the coupling", "program": "dft", "known_error": "In our tests on 150 semiconductors to which it gave 1 to 4 eV, HSE06 missed the measured gap by 0.3 eV on average, and was up to about 1 eV too narrow in ionic ones."}, "notes": ["Coordinates of k are in the reciprocal axes of the conventional cell."], "structure": {"cell": {"a": 8.048, "b": 7.515, "c": 5.763}, "sites": [["Sr", "4d", 0.1869, 0.0075, 0.25], ["Ge", "4d", 0.4031, 0.6171, 0.25], ["O", "4c", 0.6909, 0.25, 0], ["S", "4d", 0.1776, 0.4137, 0.25]], "relaxed_in": "r²SCAN", "starting_structure": "a calculated one from the Open Quantum Materials Database"}, "values": {"band_gap_eV": 3.05, "gap_type": "indirect", "valence_top_at": "zone-boundary point k = (0.5, 0.5, 0)", "conduction_bottom_at": "Γ", "least_direct_gap_eV": 3.23, "least_direct_gap_at": "Γ", "band_gap_with_spin_orbit_eV": 3.05}, "ground_state": {"method": "r²SCAN", "program": "dft", "energy_above_hull_meV_per_atom": 105, "band_gap_eV": 2.53, "magnetic_order": "none"}, "notes_on_the_results": {"notes": ["Spin–orbit coupling doesn't change the gap in r²SCAN on this structure, and so is taken not to change HSE06's."]}, "run_times": {"this_property": ["HSE06 single point with band energies (16 atoms, 36 k-points, bands at 6 k-points): 35 s on 16 vCPUs (AMD EPYC).", "r²SCAN+SOC single point with band energies (16 atoms, 24 k-points, with a search for the band edges over many further k-points): 16 s on 16 vCPUs (AMD EPYC).", "Together these used 14 vCPU-minutes.", "Of these, the runs added for a study of the band edges with spin–orbit coupling (methods run: r²SCAN+SOC) used 4.3 vCPU-minutes.", "A calculation may also rest on runs that weren't added for it."]}}